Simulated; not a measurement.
{"formula": "LaSbS", "space_group": "P4/nmm", "property": "band gap", "method": {"name": "HSE06, without phonons or spin–orbit coupling, but for the values that name the coupling", "program": "dft", "known_error": "In our tests HSE06 closed several narrow gaps, of up to 0.3 eV, and an optical one of 0.75 eV. A zero can also be false where the real crystal has a lower symmetry."}, "notes": ["The calculation keeps the crystal's symmetry, so it could miss a gap that needs orbitals or charges to order, or atoms to pair."], "structure": {"origin_choice": 2, "cell": {"a": 4.179, "c": 9.033}, "sites": [["La", "2c", 0.25, 0.25, 0.3067], ["Sb", "2a", 0.75, 0.25, 0], ["S", "2c", 0.25, 0.25, 0.6287]], "relaxed_in": "r²SCAN+rVV10", "starting_structure": "a calculated one from the Open Quantum Materials Database"}, "values": {"band_gap_eV": 0.0, "band_gap_with_spin_orbit_eV": 0.0}, "ground_state": {"method": "r²SCAN+rVV10", "program": "dft", "energy_above_hull_meV_per_atom": 0, "band_gap_eV": 0.0, "band_gap_with_spin_orbit_eV": 0.0, "magnetic_order": "none"}, "notes_on_the_results": {"notes": ["The valence and conduction bands overlap, by at least 0.14 eV.", "When HSE06 is made self-consistent with spin–orbit coupling, any gap is still under 0.05 eV."]}, "run_times": {"this_property": ["HSE06 single point with band energies (6 atoms, 147 k-points, bands at 6 k-points): 1.9 min on 16 vCPUs (AMD EPYC).", "HSE06+SOC single point with band energies (6 atoms, 147 k-points, bands at 2 k-points): 7.7 min on 16 vCPUs (AMD EPYC).", "Together these used 2.6 vCPU-hours."]}}